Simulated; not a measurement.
{"series": "A molecule breaks one of a surface atom's bonds (the proton's relay: none; the surface: Si(100)-(2×1), with one H on each dimer atom; the site: 1; the bond: to *SiH (a dimer bond); the atom's end groups: H; the atom's bonds to the solid: 3; the dopant: As)", "what_changes": "the etchant", "about": "These values are gathered from the members' own records, and the series may have further members that aren't given here. A pair of members is compared in the methods that have both. The methods disagree on it if two put it in opposite orders, each by more than any stated margin, and it's otherwise too close to tell if one is within that margin. Signs are counted likewise. A percentage is null where the mean size is within the margin. Agreement between methods doesn't show that they're right.", "quantities": [{"quantity": "the reaction energy, in eV", "methods_and_checks": ["Plane-wave PAW DFT on slabs in VASP 6.6.1, with no zero-point terms. A learned potential proposed the structures, r²SCAN+rVV10 converged them, and any other method is a single point on those. Where 17 saddles from the same search were set against experiments, mostly for small molecules on silicon and metals, r²SCAN+rVV10's energy from the gas was off by 0.38 eV on average (70% of their mean size), and too low in 16. Against seven measured activation energies of eliminations from silanes, halodisilanes and germanes in the gas, r²SCAN+rVV10 with zero-point terms was off by 0.18 eV on average (8%), and missed our mark on the changes between like reactions (0.28 eV off, or about 100% of their mean size). On those molecules ωB97M-V (7%) and CCSD(T) (5%) met our marks. The highest step of one atom's removal didn't predict the measured activation energies of eight whole etches of Si and SiO₂, and missed our mark. Three of those, all by halogens or their atoms, had a stage for which no path to a stable product was found, and the other five were off by 0.8 eV on average (about 80%). These checks, and any counts of repeated searches, are from calculations in our DFT code, another code. The quickest 26 of 28 steps that were searched afresh in both codes had the same sort of outcome, though in one a search found only a part of the path. Their r²SCAN+rVV10 barriers and other energies differed by a mean 0.018 eV (under 2%), and by at most 0.05 eV but for two reaction energies (0.13 and 0.28 eV), whose searches probably found different products. The other 2 weren't compared. RPBE has no dispersion term, so can put a state that dispersion binds, as it does a large adsorbed molecule, far too high. The methods' agreement is therefore also counted without it."], "members": [{"member": "F₂", "note": "Its own record lists a doubt. A search for the etchant's first reaction there has a record of its own.", "r²SCAN+rVV10": -7.76, "HSE06-D3(BJ)": -7.58, "rev-vdW-DF2": -7.37, "RPBE": -6.85}, {"member": "HCl", "note": "Its own record lists a doubt.", "r²SCAN+rVV10": -0.83, "HSE06-D3(BJ)": -0.81, "rev-vdW-DF2": -0.79, "RPBE": -0.31}, {"member": "H₂O₂", "note": "Its own record lists a doubt. A search for the etchant's first reaction there has a record of its own.", "r²SCAN+rVV10": -5.19, "HSE06-D3(BJ)": -5.04, "rev-vdW-DF2": -4.88, "RPBE": -4.25}], "agreement": {"margin": 0.03, "all methods but RPBE": {"on_each_member's_sign": {"agree": 3, "disagree": 0}, "on_each_pair's_order": {"agree": 3, "disagree": 0}}, "all methods": {"on_each_member's_sign": {"agree": 3, "disagree": 0}, "on_each_pair's_order": {"agree": 3, "disagree": 0}}, "HSE06-D3(BJ) against r²SCAN+rVV10": {"on_each_member's_sign": {"agree": 3, "disagree": 0}, "on_each_pair's_order": {"agree": 3, "disagree": 0}, "mean_difference": 0.117, "mean_absolute_difference_as_percent_of_the_mean_size": 2.5, "mean_absolute_difference_in_changes_between_members_as_percent_of_their_mean_size": 2.3}, "rev-vdW-DF2 against r²SCAN+rVV10": {"on_each_member's_sign": {"agree": 3, "disagree": 0}, "on_each_pair's_order": {"agree": 3, "disagree": 0}, "mean_difference": 0.247, "mean_absolute_difference_as_percent_of_the_mean_size": 5.4, "mean_absolute_difference_in_changes_between_members_as_percent_of_their_mean_size": 5.1}, "RPBE against r²SCAN+rVV10": {"on_each_member's_sign": {"agree": 3, "disagree": 0}, "on_each_pair's_order": {"agree": 3, "disagree": 0}, "mean_difference": 0.79, "mean_absolute_difference_as_percent_of_the_mean_size": 17.2, "mean_absolute_difference_in_changes_between_members_as_percent_of_their_mean_size": 6.1}}}, {"quantity": "the adsorption energy, in eV", "methods_and_checks": ["Plane-wave PAW DFT on slabs in VASP 6.6.1, with no zero-point terms. A learned potential proposed the structures, r²SCAN+rVV10 converged them, and any other method is a single point on those. Where 17 saddles from the same search were set against experiments, mostly for small molecules on silicon and metals, r²SCAN+rVV10's energy from the gas was off by 0.38 eV on average (70% of their mean size), and too low in 16. Against seven measured activation energies of eliminations from silanes, halodisilanes and germanes in the gas, r²SCAN+rVV10 with zero-point terms was off by 0.18 eV on average (8%), and missed our mark on the changes between like reactions (0.28 eV off, or about 100% of their mean size). On those molecules ωB97M-V (7%) and CCSD(T) (5%) met our marks. The highest step of one atom's removal didn't predict the measured activation energies of eight whole etches of Si and SiO₂, and missed our mark. Three of those, all by halogens or their atoms, had a stage for which no path to a stable product was found, and the other five were off by 0.8 eV on average (about 80%). These checks, and any counts of repeated searches, are from calculations in our DFT code, another code. The quickest 26 of 28 steps that were searched afresh in both codes had the same sort of outcome, though in one a search found only a part of the path. Their r²SCAN+rVV10 barriers and other energies differed by a mean 0.018 eV (under 2%), and by at most 0.05 eV but for two reaction energies (0.13 and 0.28 eV), whose searches probably found different products. The other 2 weren't compared. RPBE has no dispersion term, so can put a state that dispersion binds, as it does a large adsorbed molecule, far too high. The methods' agreement is therefore also counted without it."], "members": [{"member": "HCl", "note": "Its own record lists a doubt.", "r²SCAN+rVV10": -0.15, "HSE06-D3(BJ)": -0.18, "rev-vdW-DF2": -0.15, "RPBE": 0.07}, {"member": "H₂O₂", "note": "Its own record lists a doubt. A search for the etchant's first reaction there has a record of its own.", "r²SCAN+rVV10": -0.32, "HSE06-D3(BJ)": -0.27, "rev-vdW-DF2": -0.29, "RPBE": 0.15}], "agreement": {"margin": 0.03, "all methods but RPBE": {"on_each_member's_sign": {"agree": 2, "disagree": 0}, "on_each_pair's_order": {"agree": 1, "disagree": 0}}, "all methods": {"on_each_member's_sign": {"agree": 0, "disagree": 2}, "on_each_pair's_order": {"agree": 0, "disagree": 1}}, "HSE06-D3(BJ) against r²SCAN+rVV10": {"on_each_member's_sign": {"agree": 2, "disagree": 0}, "on_each_pair's_order": {"agree": 1, "disagree": 0}, "mean_difference": 0.01, "mean_absolute_difference_as_percent_of_the_mean_size": 17.0, "mean_absolute_difference_in_changes_between_members_as_percent_of_their_mean_size": 47.1}, "rev-vdW-DF2 against r²SCAN+rVV10": {"on_each_member's_sign": {"agree": 2, "disagree": 0}, "on_each_pair's_order": {"agree": 1, "disagree": 0}, "mean_difference": 0.015, "mean_absolute_difference_as_percent_of_the_mean_size": 6.4, "mean_absolute_difference_in_changes_between_members_as_percent_of_their_mean_size": 17.6}, "RPBE against r²SCAN+rVV10": {"on_each_member's_sign": {"agree": 0, "disagree": 2}, "on_each_pair's_order": {"agree": 0, "disagree": 1}, "mean_difference": 0.345, "mean_absolute_difference_as_percent_of_the_mean_size": 146.8, "mean_absolute_difference_in_changes_between_members_as_percent_of_their_mean_size": 147.1}}}]}